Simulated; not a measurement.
{"formula": "CsK3Cu2As2", "space_group": "Pm", "property": "refractive index and optical absorption", "method": {"name": "r²SCAN+rVV10 by independent particles, moved to HSE06's gap, without excitons, local fields, phonons or spin–orbit coupling", "program": "dft", "known_error": "In our tests on 54 crystals with direct gaps over 1.2 eV, it missed the refractive index measured below the gap by 3% on average, while Abbe numbers were about a quarter too high, and absorption near the edge was often only half the measured."}, "notes": ["The onsets share the error of HSE06's gap. In our tests on 80 compounds of Cu or Ag, HSE06 missed the measured gap by 0.35 eV on average, and was usually too narrow."], "caution": "Some of these results are doubtful; see the notes after them.", "structure": {"cell": {"a": 6.006, "b": 5.873, "c": 6.871, "beta": 107.89}, "sites": [["Cs", "1a", 0, 0, 0], ["K", "1a", 0.3549, 0, 0.6817], ["K", "1b", 0.1078, 0.5, 0.3442], ["K", "1b", 0.7635, 0.5, 0.6689], ["Cu", "2c", 0.5636, 0.2581, 0.1833], ["As", "1a", 0.7622, 0, 0.4319], ["As", "1b", 0.3547, 0.5, 0.9257]], "relaxed_in": "r²SCAN+rVV10", "starting_structure": "a calculated one from the Open Quantum Materials Database"}, "values": {"refractive_index_at_long_wavelengths": 2.5, "electronic_permittivity": 6.27, "refractive_index_at_589_nm": 3.05, "refractive_index_at_589_nm_by_polarisation": {"at 30° from a": 2.54, "at 47° from c": 2.99, "along b": 3.54}, "birefringence_at_long_wavelengths": 0.367, "birefringence_at_589_nm": 1.001, "abbe_number": null, "onset_of_direct_absorption_at_1_per_μm_eV": 1.93, "onset_above_band_gap_eV": 0.36, "onset_of_direct_absorption_at_10_per_μm_eV": 2.45, "direct_absorption_at_589_nm_per_μm": 3.7, "efficiency_of_an_ideal_solar_cell_0.5_μm_thick_by_direct_absorption_percent": 21.5}, "ground_state": {"method": "r²SCAN+rVV10", "program": "dft", "energy_above_hull_meV_per_atom": 16, "magnetic_order": "none"}, "notes_on_the_results": {"notes": ["Every transition is moved up by 0.50 eV, which makes the least direct gap 1.57 eV, as in HSE06. That is also its band gap.", "The transition across r²SCAN+rVV10's least direct gap, at Γ, is weak: its Kane energy 2|p|²/m is 0.09 eV, as a mean over polarisations. The first transition at that point whose mean Kane energy is 1 eV or more lies 0.36 eV higher.", "Direct absorption that is under 1 per μm, but can still matter in a thick piece, begins at the least direct gap of 1.57 eV.", "Some polarisation reaches 1 per μm at 1.88 eV, and at 2.20 eV all of them do, a spread of 0.32 eV. The first polarisation lies at 29° from c and the last at 50° from c, 78° apart.", "Up to 9 eV, the mean ε₂, smoothed by 0.1 eV, has a peak of 8.9 at 3.9 eV.", "Light of 589 nm lies above the direct gap, so the index there is the real part of a complex one, which we haven't tested and which can change fast with the wavelength. The mean index rises by 0.3016 from 656 to 486 nm, for an Abbe number of 6.8, which doesn't count, since the crystal absorbs at or near those wavelengths.", "Sunlight (AM1.5G) offers 26.5 mA/cm² above the band gap of 1.57 eV, of which a film 500 nm thick on a mirror, with no reflection at its front, absorbs 18.5. With only the radiative loss of a perfect absorber with that gap, a film's efficiency would be 21.5%.", "The remaining notes are on the crystal's structure and ground state.", "The crystal's relaxation moved far from the starting structure.", "At its size, the gap in r²SCAN+rVV10 is typically 20 to 40% too narrow, by our tests, and can be under half the real one."]}, "run_times": {"this_property": ["HSE06 single point with band energies (8 atoms, 80 k-points, bands at 3 k-points): 26 s on 16 vCPUs (AMD EPYC).", "r²SCAN+rVV10 single point with independent-particle optics (8 atoms, 72 k-points, 36-point k-mesh for the optics, 94 bands, k·p interpolation between the k-points): 42 s on 4 vCPUs (AMD EPYC).", "r²SCAN+rVV10 single point with independent-particle optics (8 atoms, 72 k-points, 1 k-point for the optics, 14 empty bands): 31 s on 4 vCPUs (AMD EPYC).", "Together these used 12 vCPU-minutes."]}}